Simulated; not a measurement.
{"material": "amorphous C₇₅B₂₅ at 3.028 g/cm³", "nominal_atomic_percent": {"B": 25.0, "C": 75.0}, "how_its_cells_were_made": "Learned potentials (NEPs) cooled 6 melts of about 100 atoms (starting temperature 4900 to 5100 K) at 11 to 180 K/ps, at the stated density. Of several coolings of each, the amorphous one of lowest energy was annealed by the learned potential PET-MAD. The amorphous ones were 6 from NEP89. VASP, in r²SCAN+rVV10 without spin, then relaxed each glass's atoms at 0 K. Springs hindered gas molecules from forming while it was hot. The density is an input. So fast a quench leaves far more dangling bonds than a real film has, and the composition may really crystallise or unmix.", "cell": "Number 5 of 6. One cell's values scatter about the glass's.", "atoms_in_the_cell": {"B": 24, "C": 73}, "structure": {"method": "A learned potential's quench, last relaxed in r²SCAN+rVV10 by our DFT code.", "cubic_cell_side_angstrom": 8.541, "positions_angstrom": {"B": [[7.18, 0.68, 4.5], [4.88, 4.81, 2.9], [0.45, 5.5, 3.22], [2.35, 7.65, 6.33], [6.9, 6.48, 4.39], [6.26, 2.72, 2.54], [3.51, 5.17, 6.9], [0.59, 8.26, 5.45], [2.27, 2.66, 4.23], [8.43, 3.69, 1.67], [7.92, 0.65, 1.86], [2.13, 6.86, 0.99], [6.84, 4.67, 8.05], [0.61, 5.03, 5.49], [6.59, 2.11, 0.08], [1.03, 4.94, 7.82], [4.03, 6.14, 5.34], [3.01, 0.37, 8.47], [5.0, 5.59, 0.08], [3.37, 0.15, 4.19], [3.93, 7.66, 7.76], [5.43, 8.54, 7.92], [4.59, 0.18, 6.28], [4.25, 0.68, 1.39]], "C": [[5.52, 7.56, 2.74], [7.95, 1.49, 0.55], [1.58, 5.7, 4.44], [0.53, 7.96, 8.08], [2.34, 4.43, 2.12], [2.48, 7.71, 3.19], [4.49, 7.6, 1.67], [5.12, 4.78, 7.32], [7.32, 3.9, 4.38], [1.94, 0.54, 2.69], [0.97, 4.86, 1.92], [4.78, 4.43, 1.16], [3.3, 3.78, 4.72], [5.95, 3.82, 1.57], [8.37, 6.75, 0.25], [2.79, 1.94, 8.09], [3.34, 5.37, 2.74], [8.52, 3.55, 5.39], [5.0, 8.27, 4.02], [6.89, 6.97, 6.85], [0.5, 2.63, 0.52], [4.2, 2.5, 8.27], [3.08, 0.44, 5.79], [6.88, 8.36, 7.21], [2.1, 0.75, 1.27], [8.1, 0.53, 7.89], [3.19, 6.83, 2.15], [6.93, 5.82, 1.84], [3.25, 3.72, 6.34], [7.66, 6.0, 7.61], [4.97, 7.49, 5.29], [4.01, 1.56, 2.68], [6.84, 3.17, 7.39], [5.76, 2.87, 6.27], [5.09, 2.23, 3.41], [7.01, 0.78, 6.05], [8.22, 1.47, 6.65], [8.18, 2.96, 6.79], [1.09, 5.77, 0.62], [3.88, 3.41, 0.86], [5.94, 6.01, 2.96], [1.91, 2.16, 0.81], [5.42, 5.2, 5.89], [0.3, 7.95, 3.91], [2.82, 1.53, 3.38], [4.59, 3.34, 7.06], [1.39, 7.0, 3.84], [7.42, 7.81, 3.85], [2.7, 3.24, 1.49], [7.69, 2.9, 3.03], [0.76, 2.4, 4.71], [6.1, 6.54, 5.74], [5.51, 1.15, 4.33], [1.69, 8.19, 0.41], [2.14, 1.5, 6.21], [8.31, 1.73, 3.76], [0.49, 0.6, 2.99], [7.1, 4.56, 1.13], [5.86, 3.89, 5.12], [4.76, 3.61, 4.07], [7.52, 6.97, 1.45], [3.02, 5.26, 4.29], [0.4, 5.9, 6.7], [0.82, 3.35, 7.67], [0.83, 1.2, 5.77], [2.21, 2.76, 6.96], [5.2, 1.42, 0.25], [6.98, 8.05, 2.34], [3.26, 6.59, 6.77], [0.83, 7.36, 6.65], [7.66, 5.27, 3.97], [4.9, 7.11, 0.31], [5.67, 1.44, 5.79]]}}, "density": {"method": "It's an input.", "g_per_cm3": 3.03}, "pressure": {"method": "The static pressure at that density, in r²SCAN+rVV10 by our DFT code.", "known_error": "It was within 1.5 GPa of VASP's in 19 films. It depends on the quench, and isn't a prediction of a deposited film's stress.", "caution": "Some of these results are doubtful; see the notes after them.", "gpa": 14.1, "notes_on_the_results": {"caution": ["At this density the quenched network is strongly compressed, so the values below aren't those of a film that is free of stress."]}}, "thermal_conductivity": {"method": "Calculated by the harmonic theory of Allen and Feldman, in r²SCAN+rVV10 without spin, by our plane-wave PAW DFT code. That relaxed the cell's atoms again at its volume, to 0.003 eV/Å, and found its force constants by perturbation theory, at 500 eV and the k-point (¼, ¼, ¼). They were interpolated to 4×4×4 wavevectors. The long-ranged forces of the Born charges are left out in this cell, where the filled and empty levels at that k-point, which may be a defect's, lie within 0.5 eV, and the levels there are smeared by 0.05 eV. A mode's diffusivity sums its couplings to the others by the heat flux, and we gave that sum's delta function a Gaussian's standard deviation of 2.9 meV, which is four spacings of the lower half of the modes. The modes have Bose–Einstein statistics, and the structure is frozen at every temperature. Anharmonicity, the long free paths of sound waves, any electrons' heat and a film's interfaces are left out.", "known_error": "It failed its check, and can read far too low. For 17 films of silicon nitride, silicon and carbon at room temperature, it gave a median 0.7 of the measured value, and 0.4 to 1.0 for eight in ten. It told them apart no better than one constant does. Hydrogenated silicon came out at a third of the measured value, and a bulk diamond-like carbon at under a tenth. Three carbon films read 0.8 to 1.5 at room temperature, and 0.4 to 0.9 at 100 K.", "cautions": ["Some of these results are doubtful; see the notes after them."], "at_300_k_w_per_m_k": 2.2, "along_x_y_and_z_at_300_k_w_per_m_k": [2.05, 2.51, 2.03], "by_temperature_w_per_m_k": {"100 K": 0.48, "150 K": 0.938, "200 K": 1.41, "250 K": 1.84, "300 K": 2.2, "400 K": 2.73, "500 K": 3.08, "600 K": 3.31}, "notes_on_the_results": {"cautions": ["In this cell, halving or doubling the Gaussian changes the value at 300 K by 15%.", "In this cell, halving or doubling the Gaussian changes the value at 100 K by 45%."]}}, "run_times": ["r²SCAN+rVV10 relaxation, perturbation theory and Allen–Feldman sums in our DFT code (97 atoms): 245 s on 16 vCPUs (AMD EPYC)."]}